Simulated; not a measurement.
{"title": "Co-reactant's ligand exchange, on α-cristobalite SiO₂(101) with 4.9 single silanols per nm²: first Ta(NMe₂)₅ binds at O–H and loses NMe₂ as HNMe₂; and in this step H₂O replaces the grafted group's NMe₂ with OH, releasing HNMe₂", "sort": "co-reactant's ligand exchange", "process": "Steps of this sort occur in a co-reactant's half-cycle of atomic layer deposition. These molecules and this surface are one of many combinations that were calculated for comparison, and need not be a working process.", "equation": "O–Ta(NMe₂)₄* + H₂O → O–Ta(NMe₂)₃(OH)* + HNMe₂", "notation": "A star marks what is bound to the surface. The atoms before a grafted atom count the surface's hydrogens that its ligands have taken, and it may be bonded to more. NMe₂ is dimethylamido.", "surface": "α-cristobalite SiO₂(101) with 4.9 single silanols per nm², carrying the product of O–H* + Ta(NMe₂)₅ → O–Ta(NMe₂)₄* + HNMe₂. Its Ta atom is bonded to one O of the face's own", "molecules": ["Ta(NMe₂)₅, pentakis(dimethylamido)tantalum (PDMAT)", "H₂O, water", "HNMe₂, dimethylamine"], "series": [{"series": "on several surfaces: first Ta(NMe₂)₅ binds at X–H and loses NMe₂ as HNMe₂; and in this step H₂O replaces the grafted group's NMe₂ with OH, releasing HNMe₂", "what_changes": "the surface", "here": "α-cristobalite SiO₂(101) with 4.9 single silanols per nm²"}, {"series": "on α-cristobalite SiO₂(101) with 4.9 single silanols per nm²: first M(NMe₂)₅ binds at O–H and loses NMe₂ as HNMe₂; and in this step H₂O replaces the grafted group's NMe₂ with OH, releasing HNMe₂", "what_changes": "the central atom M", "here": "Ta"}, {"series": "on α-cristobalite SiO₂(101) with 4.9 single silanols per nm²: first TaL₅ binds at O–H and loses L as HL; and in this step H₂O replaces the grafted group's L with OH, releasing HL", "what_changes": "the ligand L", "here": "NMe₂"}, {"series": "on α-cristobalite SiO₂(101) with 4.9 single silanols per nm²: first a precursor of Ta binds at O–H and loses NMe₂ as HNMe₂; and in this step H₂O replaces the grafted group's NMe₂ with OH, releasing HNMe₂", "what_changes": "the rest of the precursor", "here": "Ta(NMe₂)₅"}, {"series": "on α-cristobalite SiO₂(101) with 4.9 single silanols per nm²: first Ta(NMe₂)₅ binds at O–H and loses NMe₂ as HNMe₂; and in this step HY replaces the grafted group's NMe₂ with Y, releasing HNMe₂", "what_changes": "the molecule HY", "here": "H₂O"}, {"series": "on α-cristobalite SiO₂(101) with 4.9 single silanols per nm²: first Ta(NMe₂)₅ binds at O–H and loses NMe₂ as HNMe₂; and in this step H₂O replaces the grafted group's NMe₂ with OH, releasing HNMe₂, with or without a helper, whose own adsorption counts in energies from the gas", "what_changes": "the helping molecule", "here": "none"}, {"series": "on α-cristobalite SiO₂(101) with 4.9 single silanols per nm²: H₂O replaces one NMe₂ of grafted Ta(NMe₂)₅ after another", "what_changes": "the number of ligands already replaced", "here": 0}], "method": {"slab": "The slab was cut from the bulk crystal, with two sheets of tetrahedra. Its lowest layers are held at the bulk's places, and their cut bonds are capped with H. Its top was annealed with the learned potential PET-MAD-S 1.6, and r²SCAN+rVV10 then chose among several forms. The cell has r²SCAN+rVV10's own lattice constants. For this record DFT relaxed all but the 40 held atoms of the slab's 148 (TaSi₃₂C₈H₃₉N₄O₆₄), in a periodic cell of 12.86 by 12.86 Å at 99° (1.63 nm²) that is 27.5 Å high.", "dft": "Plane-wave PAW DFT in our DFT code, with a cutoff of 540 eV (around which the plane waves fade out), the Γ point alone, Gaussian smearing of 0.01 eV and a dipole correction. Each gas is one molecule in a box, at the same cutoff. Structures were converged on r²SCAN+rVV10's own forces, to 0.03 eV/Å unless a doubt says otherwise, by our optimiser, in which a learned potential only chooses the next point. Each energy is then a single point with a search for lower electronic states, magnetic ones included. The values in HSE06-D3(BJ), rev-vdW-DF2, RPBE and ωB97M-V are such single points on r²SCAN+rVV10's structures, and not those methods' own minima or saddles. RPBE has no dispersion term, so can put a state that dispersion binds, as it does a large adsorbed molecule, far too high.", "search": "Paths were searched with the potential PET-MAD (PET-MAD-S 1.6, learned from r²SCAN without spin), with D3(BJ) added. From 9 choices of reacting atoms it relaxed 217 poses with the bonds half made, tried to climb from 32 of them to saddles, and drove the bonds from 20 other starts, and found 42 paths, repeats included. The choices were of these sorts: at the grafted Ta, with the molecule's hydrogen going straight to the NMe₂; at the grafted Ta, with the molecule's proton passed on by an OH bonded to one Si. A second learned potential made 170 further searches for saddles and relaxed 200 poses of the adsorbed gas. 4 of the lowest paths were then tried in DFT. The record gives one that runs downhill from the gas if there is one, and otherwise the lowest, preferring those without side reactions. Each saddle has a negative curvature in DFT, and was followed down on both sides. A lower path, or another reaction altogether, may exist. Any barrier between the gas and the path's start wasn't searched for in DFT.", "zero_point_terms": "They are harmonic, from the vibrations of 17 atoms at and around the reacting bonds, with all the others held. Each is for r²SCAN+rVV10's own states, and needn't suit a method whose value is between others.", "warnings": "The optimiser's points go through the program's interface for dynamics, which can warn of a trajectory's energy whenever the search jumps to an unrelated structure. A real change of electronic state at a given structure shows against its single point, and is then listed as a doubt."}, "known_errors": ["This sort of step missed our check against measurements. Against 4 measured apparent activation energies, of silanes with silica's OH and of water with Al–CH₃, with zero-point terms added, r²SCAN+rVV10 was off by 0.27 eV on average (31% of their mean size), and too low in 2. On the same structures the error was 0.26 eV (30%) in HSE06-D3(BJ), 0.28 eV (33%) in rev-vdW-DF2, 0.48 eV (56%) in RPBE. Of 5 differences over 0.3 eV between those cases, r²SCAN+rVV10 had the right sign in 3, and was off by 0.45 eV (55%) on average. One reference was measured in supercritical CO₂, and one is our slope through two measured rates. No barrier of a metal precursor, or on a nitride, was checked. As a rough test of energies, one molecule's ligand exchanges in r²SCAN+rVV10 released this share of a whole cycle's measured heat, which includes the film's condensation: 72% for Al₂O₃.", "In 97 random steps of this kind, searched with one potential, a second search with twice the tries found a path more than 0.1 eV lower, or one with no barrier, in 16, where barriers averaged 0.9 eV. Three slower ones hadn't ended, and neither search can find a mechanism that wasn't among its routes.", "On our structures, mostly of non-metals, VASP's single points repeated 133 of r²SCAN+rVV10's barriers to 0.008 eV on average (1% of their mean size), and 159 reaction energies to 0.012 eV (1%). A finer k-mesh moved such values by under 0.01 eV on average (under 1%), and by 0.17 eV at most.", "Energies are electronic ones, extrapolated to no smearing, with no zero-point, thermal or entropy terms and no spin–orbit coupling. They hold for this slab and coverage, and the slab's size wasn't varied for this case."], "reacting_bonds": {"site_and_mechanism": "at the grafted Ta, with the molecule's hydrogen going straight to the NMe₂", "bonds_to_form": ["H150–N123", "Ta112–O149"], "bonds_to_break": ["O149–H150"], "bonds_free_to_break_or_stay": ["Ta112–N123"]}, "outcome": "One saddle was found on the path. The path's largest rise is from the path's end to the products apart.", "values": [{"quantity": "barrier", "definition": "The energy of the saddle less that of the adsorbed complex. The path itself starts 0.13 eV above the latter, and no barrier between those two was calculated.", "eV": {"r²SCAN+rVV10": 0.3, "HSE06-D3(BJ)": 0.44, "rev-vdW-DF2": 0.34, "RPBE": 0.62, "ωB97M-V": 0.34}, "agreement": "The slab's 4 methods with dispersion span 0.14 eV, or 47% of r²SCAN+rVV10's value.", "zero_point_term_to_add_eV": {"r²SCAN+rVV10": -0.1}}, {"quantity": "saddle's energy from the gas", "definition": "The energy of the saddle less that of the reactants apart. It's negative where the saddle lies below the gas's level.", "eV": {"r²SCAN+rVV10": -0.4, "HSE06-D3(BJ)": -0.24, "rev-vdW-DF2": -0.28, "RPBE": 0.28, "ωB97M-V": -0.31}, "agreement": "The slab's 4 methods with dispersion agree on the sign, and span 0.16 eV, or 40% of r²SCAN+rVV10's value. RPBE, without dispersion, has the opposite sign to r²SCAN+rVV10.", "zero_point_term_to_add_eV": {"r²SCAN+rVV10": 0.02}}, {"quantity": "reverse barrier", "definition": "The energy of the saddle less that of the path's end.", "eV": {"r²SCAN+rVV10": 1.05, "HSE06-D3(BJ)": 1.08, "rev-vdW-DF2": 1.02, "RPBE": 1.17, "ωB97M-V": 1.14}, "agreement": "The slab's 4 methods with dispersion span 0.12 eV, or 11% of r²SCAN+rVV10's value.", "zero_point_term_to_add_eV": {"r²SCAN+rVV10": -0.14}}, {"quantity": "largest rise", "definition": "Each method's own largest rise from one state to a later one, between the reactants and the products, among the states that it calculated. In r²SCAN+rVV10 it's from the path's end to the products apart.", "eV": {"r²SCAN+rVV10": 1.02, "HSE06-D3(BJ)": 0.93, "rev-vdW-DF2": 0.92, "RPBE": 0.62, "ωB97M-V": 1.05}, "agreement": "The slab's 4 methods with dispersion span 0.13 eV, or 13% of r²SCAN+rVV10's value.", "zero_point_term_to_add_eV": {"r²SCAN+rVV10": -0.1}}, {"quantity": "adsorption energy", "definition": "The energy of the adsorbed complex less that of the reactants apart. It's negative where the gas binds, before it reacts. Only places near the reacting sites were searched.", "eV": {"r²SCAN+rVV10": -0.7, "HSE06-D3(BJ)": -0.68, "rev-vdW-DF2": -0.63, "RPBE": -0.34, "ωB97M-V": -0.65}, "agreement": "The slab's 4 methods with dispersion agree on the sign, and span 0.07 eV, or 10% of r²SCAN+rVV10's value. RPBE, without dispersion, has the same sign as r²SCAN+rVV10.", "zero_point_term_to_add_eV": {"r²SCAN+rVV10": 0.12}}, {"quantity": "reaction energy", "definition": "The energy of the products apart less that of the reactants apart. It's negative where the step releases energy. The surface after was relaxed from this path's end, and may not be in its lowest form.", "eV": {"r²SCAN+rVV10": -0.43, "HSE06-D3(BJ)": -0.39, "rev-vdW-DF2": -0.39, "RPBE": -0.89, "ωB97M-V": -0.4}, "agreement": "The slab's 4 methods with dispersion agree on the sign, and span 0.04 eV, or 9% of r²SCAN+rVV10's value. RPBE, without dispersion, has the same sign as r²SCAN+rVV10.", "zero_point_term_to_add_eV": {"r²SCAN+rVV10": 0.06}}, {"quantity": "reaction energy to the lowest product found", "definition": "The same equation's energy, to the lowest product of a separate search over sites and conformers, which a learned potential proposed and DFT relaxed. No path to that product was calculated. This case's series take this value. Its route or site, before it relaxed: at the grafted Ta, with the molecule's proton passed on by an OH bonded to one Si. In it O98 is bonded to H150 and Si74; Ta112 is bonded to N141, O105, N132, N123 and O149; O149 is bonded to H151 and Ta112; H150 is bonded to O98.", "eV": {"r²SCAN+rVV10": -0.67, "HSE06-D3(BJ)": -0.66, "rev-vdW-DF2": -0.64, "RPBE": -1.23, "ωB97M-V": -0.6}, "agreement": "The slab's 4 methods with dispersion agree on the sign, and span 0.07 eV, or 10% of r²SCAN+rVV10's value. RPBE, without dispersion, has the same sign as r²SCAN+rVV10."}, {"quantity": "reaction energy before anything leaves", "definition": "The energy of the path's end less that of the reactants apart.", "eV": {"r²SCAN+rVV10": -1.45, "HSE06-D3(BJ)": -1.32, "rev-vdW-DF2": -1.31, "RPBE": -0.89, "ωB97M-V": -1.45}, "agreement": "The slab's 4 methods with dispersion agree on the sign, and span 0.14 eV, or 10% of r²SCAN+rVV10's value. RPBE, without dispersion, has the same sign as r²SCAN+rVV10.", "zero_point_term_to_add_eV": {"r²SCAN+rVV10": 0.16}}, {"quantity": "desorption energy of what leaves", "definition": "The energy of the products apart less that of the path's end. It includes the surface's relaxation afterwards, and no barrier to it was searched for.", "eV": {"r²SCAN+rVV10": 1.02, "HSE06-D3(BJ)": 0.93, "rev-vdW-DF2": 0.92, "RPBE": 0.0, "ωB97M-V": 1.05}, "agreement": "The slab's 4 methods with dispersion agree on the sign, and span 0.13 eV, or 13% of r²SCAN+rVV10's value.", "zero_point_term_to_add_eV": {"r²SCAN+rVV10": -0.1}}], "rate_constants": {"about": "log₁₀ of rates in s⁻¹ over one saddle at one site, by harmonic transition-state theory. Each takes its method's energies, and r²SCAN+rVV10's quantum vibrations of the atoms that the zero-point terms cover, with those under 50 cm⁻¹ raised to that. The spread is that of the methods with dispersion. It isn't the whole error, since tunnelling, other paths, anharmonic motion and the other atoms' entropy are left out. None is given where a barrier is too low for the theory, or from a molecule that the method binds by under 3kT. They haven't been checked against measurements, and aren't rates of growth or etching.", "tables": [{"of": "From the gas over the saddle. It's for a free site and an ideal gas at 1 Torr, and holds while adsorbed molecules mostly desorb again. None is given where they would mostly fill the site.", "rates": [{"celsius": 100, "log10_per_second": {"r²SCAN+rVV10": null, "HSE06-D3(BJ)": 5.1, "rev-vdW-DF2": null, "RPBE": -2.0, "ωB97M-V": null}}, {"celsius": 200, "log10_per_second": {"r²SCAN+rVV10": null, "HSE06-D3(BJ)": 4.4, "rev-vdW-DF2": 4.8, "RPBE": -1.2, "ωB97M-V": 5.1}}, {"celsius": 300, "log10_per_second": {"r²SCAN+rVV10": null, "HSE06-D3(BJ)": 3.9, "rev-vdW-DF2": 4.2, "RPBE": -0.7, "ωB97M-V": 4.5}}, {"celsius": 400, "log10_per_second": {"r²SCAN+rVV10": 4.7, "HSE06-D3(BJ)": 3.6, "rev-vdW-DF2": 3.9, "RPBE": -0.4, "ωB97M-V": 4.1}, "spread_in_decades": 1.1}]}, {"of": "From the adsorbed complex over the saddle. The molecule can desorb instead, so this doesn't rank gases by how readily they react. Another stretch of the step rises by more than this barrier, so the whole step can be slower.", "rates": [{"celsius": 100, "log10_per_second": {"r²SCAN+rVV10": 9.5, "HSE06-D3(BJ)": 7.7, "rev-vdW-DF2": 8.9, "RPBE": 5.2, "ωB97M-V": 9.0}, "spread_in_decades": 1.8}, {"celsius": 200, "log10_per_second": {"r²SCAN+rVV10": 10.1, "HSE06-D3(BJ)": 8.6, "rev-vdW-DF2": 9.6, "RPBE": 6.7, "ωB97M-V": 9.7}, "spread_in_decades": 1.5}, {"celsius": 300, "log10_per_second": {"r²SCAN+rVV10": 10.4, "HSE06-D3(BJ)": 9.2, "rev-vdW-DF2": 10.0, "RPBE": 7.6, "ωB97M-V": 10.1}, "spread_in_decades": 1.2}, {"celsius": 400, "log10_per_second": {"r²SCAN+rVV10": 10.7, "HSE06-D3(BJ)": 9.7, "rev-vdW-DF2": 10.4, "RPBE": 8.3, "ωB97M-V": 10.4}, "spread_in_decades": 1.0}]}, {"of": "Backwards from the path's end over the saddle. The molecule can desorb instead, so this doesn't rank gases by how readily they react.", "rates": [{"celsius": 100, "log10_per_second": {"r²SCAN+rVV10": 0.5, "HSE06-D3(BJ)": 0.1, "rev-vdW-DF2": 0.8, "RPBE": null, "ωB97M-V": -0.8}, "spread_in_decades": 1.6}, {"celsius": 200, "log10_per_second": {"r²SCAN+rVV10": 3.1, "HSE06-D3(BJ)": 2.8, "rev-vdW-DF2": 3.3, "RPBE": null, "ωB97M-V": 2.1}, "spread_in_decades": 1.2}, {"celsius": 300, "log10_per_second": {"r²SCAN+rVV10": 4.8, "HSE06-D3(BJ)": 4.6, "rev-vdW-DF2": 5.0, "RPBE": null, "ωB97M-V": 4.0}, "spread_in_decades": 1.0}, {"celsius": 400, "log10_per_second": {"r²SCAN+rVV10": 6.0, "HSE06-D3(BJ)": 5.8, "rev-vdW-DF2": 6.2, "RPBE": null, "ωB97M-V": 5.3}, "spread_in_decades": 0.9}]}]}, "states": {"about": "All of these are r²SCAN+rVV10's, unless a key names another method. An atom's number is its place in the cell, and a bonded neighbour is any atom within about 1.3 times the sum of the covalent radii, which at a saddle can be a mere contact. Energies count from the surface before the step, with any arriving gas far away. An imaginary wavenumber is from DFT's curvature along a direction that the optimiser's model gave, so its size is a lower limit. Stiff vibrations are the harmonic ones above 1300 cm⁻¹, of the atoms around the reacting bonds alone. A slab's gap and edges are those of the whole thin slab at its k-points, surface states and underside included, so they aren't the material's own. Where a molecule has no bound empty level, its LUMO is a state of its box. The dipole is the whole cell's, and is positive where its positive end is on top.", "in_order": [{"state": "the surface before the step", "is": "a minimum", "lengths_Å": {"Ta112–N123": 1.98}, "bonded_neighbours_Å": {"Ta112": "N132 1.95, N123 1.98, N141 2.03, N114 2.06, O105 2.02", "N123": "C122 1.46, C124 1.46, Ta112 1.98"}, "bader_charges_e": {"Ta112": 2.7, "N123": -1.24}, "gap_eV": {"r²SCAN+rVV10": 3.82, "HSE06-D3(BJ)": 4.75}, "band_edges_from_the_vacuum_eV": {"r²SCAN+rVV10": {"highest_filled": -5.05, "lowest_empty": -1.23}, "HSE06-D3(BJ)": {"highest_filled": -5.66, "lowest_empty": -0.91}}, "dipole_e_Å": 0.6}, {"state": "the arriving gas", "is": "a molecule of H₂O", "lengths_Å": {"O149–H150": 0.96}, "stiff_vibrations_per_cm": [1642, 3811, 3913], "bonded_neighbours_Å": {"O149": "H150 0.96, H151 0.96", "H150": "O149 0.96"}, "bader_charges_e": {"O149": -1.13, "H150": 0.57}, "homo_lumo_gap_eV": {"r²SCAN+rVV10": 7.22, "HSE06-D3(BJ)": 7.97}}, {"state": "the adsorbed complex", "is": "a minimum off the path, the lowest that was found with the gas whole, which may lie at another site", "energy_eV": -0.7, "lengths_Å": {"O149–H150": 0.97, "O149–H103": 1.69, "H151–O108": 1.8}, "bonded_neighbours_Å": {"H103": "O99 0.99", "O108": "H111 0.96, Si84 1.64", "O149": "H150 0.97, H151 0.97", "H150": "O149 0.97", "H151": "O149 0.97"}, "bader_charges_e": {"H103": 0.65, "O108": -1.43, "O149": -1.21, "H150": 0.6, "H151": 0.62, "sum over the atoms from the gas": 0.01}, "gap_eV": {"r²SCAN+rVV10": 3.78, "HSE06-D3(BJ)": 4.71}, "dipole_e_Å": 0.59}, {"state": "the path's start", "is": "a minimum", "energy_eV": -0.57, "lengths_Å": {"H150–N123": 2.45, "Ta112–O149": 2.34, "O149–H150": 0.96, "Ta112–N123": 2.04}}, {"state": "the saddle", "is": "a saddle", "energy_eV": -0.4, "lengths_Å": {"H150–N123": 1.45, "Ta112–O149": 2.26, "O149–H150": 1.1, "Ta112–N123": 2.2}, "angles_deg": {"O149–H150–N123": 142, "Ta112–N123–H150": 74, "H150–O149–Ta112": 77, "N123–Ta112–O149": 66}, "imaginary_wavenumber_per_cm": 481, "bonded_neighbours_Å": {"Ta112": "N132 1.98, N141 2.02, N114 2.08, N123 2.20, O105 2.00, O149 2.26", "N123": "C122 1.46, C124 1.46, Ta112 2.20", "O149": "H151 0.97, H150 1.10, Ta112 2.26", "H150": "O149 1.10"}, "bader_charges_e": {"Ta112": 2.79, "N123": -1.23, "O149": -1.27, "H150": 0.58}, "gap_eV": {"r²SCAN+rVV10": 3.11, "HSE06-D3(BJ)": 4.13}, "dipole_e_Å": 0.42}, {"state": "the path's end", "is": "a minimum", "energy_eV": -1.45, "lengths_Å": {"H150–N123": 1.02, "Ta112–O149": 1.92, "O149–H150": 2.68, "Ta112–N123": 2.41}, "bonded_neighbours_Å": {"Ta112": "O149 1.92, O105 2.00, N141 2.01, N132 2.06, N114 2.08, N123 2.41", "N123": "H150 1.02, C122 1.47, C124 1.47, Ta112 2.41", "O149": "H151 0.97, Ta112 1.92", "H150": "N123 1.02"}, "bader_charges_e": {"Ta112": 2.84, "N123": -1.08, "O149": -1.25, "H150": 0.39}, "gap_eV": {"r²SCAN+rVV10": 3.59, "HSE06-D3(BJ)": 4.54}, "dipole_e_Å": 0.46}, {"state": "the surface after the step", "is": "a minimum", "lengths_Å": {"Ta112–O149": 1.91}, "stiff_vibrations_per_cm": [3514], "bonded_neighbours_Å": {"Ta112": "O149 1.91, O105 1.95, N141 1.97, N132 2.03, N114 2.06", "O149": "H151 0.97, Ta112 1.91"}, "bader_charges_e": {"Ta112": 2.81, "O149": -1.25}, "gap_eV": {"r²SCAN+rVV10": 3.64, "HSE06-D3(BJ)": 4.62}, "band_edges_from_the_vacuum_eV": {"r²SCAN+rVV10": {"highest_filled": -5.1, "lowest_empty": -1.46}, "HSE06-D3(BJ)": {"highest_filled": -5.71, "lowest_empty": -1.09}}, "dipole_e_Å": 0.5}, {"state": "the leaving gas", "is": "a molecule of C₂H₇N", "lengths_Å": {"H150–N123": 1.01}, "bonded_neighbours_Å": {"N123": "H150 1.01, C124 1.45, C122 1.45", "H150": "N123 1.01"}, "bader_charges_e": {"N123": -1.03, "H150": 0.34}, "homo_lumo_gap_eV": {"r²SCAN+rVV10": 5.15, "HSE06-D3(BJ)": 5.61}}]}, "structures": {"about": "Positions in Å of the reacting groups and the atoms that hold them, with the vacuum along +z. The slab is periodic in its plane, so two bonded atoms may be printed a cell apart. The minima and saddles are r²SCAN+rVV10's.", "the path's start": "O105 4.80 11.74 14.29; Ta112 4.42 11.73 16.26; N114 2.60 10.67 15.93; C122 7.24 11.11 17.45; N123 6.40 11.97 16.65; C124 7.23 12.83 15.82; H125 6.63 10.48 18.11; H126 7.93 11.69 18.07; H127 7.87 10.45 16.83; H128 7.97 13.35 16.44; H129 6.64 13.57 15.30; H130 7.79 12.26 15.06; N132 3.77 13.61 16.32; N141 4.19 11.35 18.24; O149 5.20 9.53 16.09; H150 6.17 9.59 16.13; H151 5.02 9.03 15.27", "the saddle": "O105 4.80 11.69 14.28; Ta112 4.37 11.66 16.23; N114 2.57 10.67 15.93; C122 7.14 11.56 17.83; N123 6.55 11.50 16.49; C124 7.51 11.99 15.52; H125 6.54 11.01 18.54; H126 7.25 12.60 18.19; H127 8.15 11.12 17.81; H128 7.70 13.07 15.60; H129 7.18 11.78 14.50; H130 8.48 11.49 15.66; N132 4.00 13.61 16.24; N141 4.11 11.61 18.23; O149 5.15 9.54 16.28; H150 6.07 10.15 16.29; H151 5.07 9.00 15.48", "the path's end": "O105 4.77 11.76 14.29; Ta112 4.35 11.45 16.22; N114 2.32 11.01 16.12; C122 7.47 10.53 16.98; N123 6.76 11.46 16.08; C124 7.45 12.76 16.00; H125 6.92 9.60 17.02; H126 7.52 10.97 17.98; H127 8.49 10.35 16.62; H128 7.41 13.24 16.98; H129 6.96 13.39 15.27; H130 8.50 12.63 15.71; N132 4.14 13.49 16.38; N141 4.61 11.34 18.21; O149 4.69 9.57 15.96; H150 6.78 11.05 15.15; H151 4.75 8.98 15.20"}, "run_times": ["search for the lowest product with the learned potential PET-MAD and D3(BJ), 2 runs (151 to 158 atoms): 746 to 850 s each on 16 vCPUs (AMD EPYC).", "first guesses at the step's saddles with the learned potential PET-MAD and D3(BJ), 2 runs (151 to 158 atoms): 582 to 832 s each on 16 vCPUs (AMD EPYC, Intel Xeon).", "relaxations with a learned potential, and not DFT, 3 runs (141 to 151 atoms): 61 to 64 s each on one shared H100.", "checks of the proposed structures with the learned potential PET-MAD and D3(BJ), 3 runs (151 to 158 atoms): 68 to 507 s each on 8 vCPUs (AMD EPYC, Intel Xeon).", "r²SCAN+rVV10 relaxation in our DFT code, with the learned potential PET-MAD choosing the steps, 16 runs (112 to 151 atoms): 40 to 214 s each on 16 vCPUs (AMD EPYC, Intel Xeon).", "r²SCAN+rVV10 single point in our DFT code, with a search for lower electronic states, 19 runs (112 to 151 atoms): 43 to 164 s each on 16 vCPUs (AMD EPYC, Intel Xeon).", "r²SCAN+rVV10 relaxation of a molecule in our DFT code, with the learned potential PET-MAD choosing the steps (46 atoms): 52 s on 16 vCPUs (AMD EPYC).", "r²SCAN+rVV10 single point of a molecule in our DFT code, with a search for lower electronic states (46 atoms): 48 s on 16 vCPUs (AMD EPYC).", "search for the step's paths with the learned potential PET-MAD and D3(BJ) (151 atoms): 6,424 s on 16 vCPUs (Intel Xeon).", "searches for saddles and their ends with a learned potential, and not DFT, 3 runs (151 atoms): 33 to 441 s each on one shared H100.", "turning groups about their bonds, with no energies: 3 s on 4 vCPUs (Intel Xeon).", "r²SCAN+rVV10 relaxation of a molecule in our DFT code, with the learned potential PET-MAD choosing the steps, 3 runs (3 to 10 atoms): 12 to 33 s each on 8 vCPUs (AMD EPYC).", "r²SCAN+rVV10 single point of a molecule in our DFT code, with a search for lower electronic states, 3 runs (3 to 10 atoms): 15 to 28 s each on 8 vCPUs (AMD EPYC).", "r²SCAN+rVV10 search for saddles and their ends in our DFT code, with the learned potential PET-MAD choosing the steps (151 atoms): 3,588 s on 16 vCPUs (Intel Xeon).", "rev-vdW-DF2 single point in our DFT code, with a search for lower electronic states, 2 runs (141 to 148 atoms): 63 to 72 s each on 16 vCPUs (AMD EPYC, Intel Xeon).", "RPBE single point in our DFT code, with a search for lower electronic states, 2 runs (141 to 148 atoms): 47 to 69 s each on 16 vCPUs (AMD EPYC).", "HSE06-D3(BJ) single point in our DFT code, with a search for lower electronic states (141 atoms): 19 s on one H100.", "ωB97M-V single point in our DFT code, with a search for lower electronic states, 2 runs (141 to 148 atoms): 31 to 32 s each on one H200.", "rev-vdW-DF2 single point of a molecule in our DFT code, with a search for lower electronic states, 2 runs (3 to 10 atoms): 11 to 17 s each on 8 vCPUs (AMD EPYC).", "RPBE single point of a molecule in our DFT code, with a search for lower electronic states, 2 runs (3 to 10 atoms): 6 to 11 s each on 8 vCPUs (AMD EPYC).", "HSE06-D3(BJ) single point of a molecule in our DFT code, with a search for lower electronic states, 2 runs (3 to 10 atoms): 12 to 21 s each on 8 vCPUs (AMD EPYC).", "ωB97M-V single point of a molecule in our DFT code, with a search for lower electronic states, 2 runs (3 to 10 atoms): 34 to 52 s each on 8 vCPUs (AMD EPYC).", "HSE06-D3(BJ) single point in our DFT code, with a search for lower electronic states (148 atoms): 17 s on one H200.", "rev-vdW-DF2 single points on 4 structures in our DFT code, with a search for lower electronic states (151 atoms): 208 s on 16 vCPUs (AMD EPYC).", "RPBE single points on 4 structures in our DFT code, with a search for lower electronic states (151 atoms): 135 s on 16 vCPUs (AMD EPYC).", "HSE06-D3(BJ) single points on 4 structures in our DFT code, with a search for lower electronic states (151 atoms): 71 s on one H100.", "ωB97M-V single points on 4 structures in our DFT code, with a search for lower electronic states (151 atoms): 138 s on one H100.", "r²SCAN+rVV10 force constants by finite differences in our DFT code, 5 runs (141 to 151 atoms): 489 to 1,168 s each on 16 vCPUs (AMD EPYC).", "r²SCAN+rVV10 force constants by finite differences in our DFT code, 2 runs (3 to 10 atoms): 35 to 159 s each on 8 vCPUs (AMD EPYC)."]}